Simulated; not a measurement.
{"formula": "YNiAl", "space_group": "Pnma", "property": "relaxed structure and formation energy", "method": {"name": "r²SCAN", "program": "dft", "known_error": "On alloys and other crystals with few anions or none in our tests, it missed measured formation enthalpies by 0.05 eV per atom and volumes by 1.5% on average. Its competing phases and elements may have used any of our builds. Put on one zero, their energies agreed within 0.13 meV per atom in nine of ten, but about one magnetic run in fifty ended in another state."}, "notes": ["A learned potential took the relaxation's first steps, and DFT finished it. No distortion of lower symmetry was looked for, except any that an order of spins or orbitals brings, so the crystal may be unstable against one.", "The hull is built from a list of measured and predicted phases of these elements, in the same method. Most of those were relaxed by a learned potential and then loosely by DFT, which in a few left the potential's cell as it was.", "In our tests the cohesive energies of 22 transition metals missed by 0.4 eV per atom on average, and a compound carries its elements' errors in proportion.", "The states at the Fermi level are averaged over about 0.1 eV.", "The formation energy is relative to hcp Y (ferromagnetic in r²SCAN, unlike the real metal; the moments lower that metal by about 40 meV per Y atom), ferromagnetic fcc Ni and fcc Al."], "values": {"formation_energy_eV_per_atom": -0.598, "energy_above_hull_meV_per_atom": 0, "cohesive_energy_eV_per_atom": 4.72, "band_gap_eV": 0.0, "states_at_fermi_level_per_eV_per_atom": 0.5, "unenhanced_sommerfeld_coefficient_mJ_per_K2_per_mol_of_atoms": 1.17, "density_g_per_cm3": 5.36, "volume_Å3_per_atom": 18.02, "magnetic_order": "none", "dimensions_of_bonding": 3, "is_polar": false, "nearest_neighbours_Å": {"Ni–Al": 2.47, "Y–Ni": 2.77}, "neighbours": {"Y": "5 Ni (1 at 2.77, 2 at 2.91 and 2 at 3.01 Å), 6 Al at 2.99 to 3.21 Å and 4 Y (2 at 3.44 and 2 at 3.54 Å)", "Ni": "4 Al (1 at 2.47, 1 at 2.57 and 2 at 2.61 Å) and 5 Y (1 at 2.77, 2 at 2.91 and 2 at 3.01 Å)", "Al": "4 Ni (1 at 2.47, 1 at 2.57 and 2 at 2.61 Å), 2 Al at 2.96 Å and 6 Y at 2.99 to 3.21 Å [distorted cuboctahedron]"}, "shortest_distances_of_other_pairs_Å": {"Ni–Ni": 3.86}, "lowest_mixture_of_other_formulas": [{"formula": "Y2Ni2Al", "space_group": "Immm", "share_of_atoms": 0.556, "formation_energy_eV_per_atom": -0.519, "structure_is_from": "the Materials Project"}, {"formula": "YNiAl2", "space_group": "Cmcm", "share_of_atoms": 0.444, "formation_energy_eV_per_atom": -0.681, "structure_is_from": "the Materials Project"}], "energy_above_that_mixture_meV_per_atom": -7}, "structure": {"cell": {"a": 6.704, "b": 4.261, "c": 7.568}, "sites": [["Y", "4c", 0.036, 0.25, 0.1758], ["Ni", "4c", 0.2755, 0.25, 0.8769], ["Al", "4c", 0.1377, 0.25, 0.5602]], "relaxed_in": "r²SCAN", "before_relaxation": {"source": "a calculated one from the Alexandria database", "space_group": "Pnma", "cell": {"a": 6.738, "b": 4.28, "c": 7.613}, "sites": [["Y", "4c", 0.0355, 0.25, 0.1768], ["Ni", "4c", 0.2754, 0.25, 0.8785], ["Al", "4c", 0.1402, 0.25, 0.5606]]}}, "notes_on_the_results": {"notes": ["Another structure of this formula, one built by analogy with a form of LaNiAl, in space group Pnma too but with its atoms arranged differently, lies 7 meV per atom above the crystal.", "Another structure of this formula, one from the Materials Project in space group P-62m, lies 9 meV per atom above the crystal.", "The relaxed crystal is itself among the listed phases, one built by analogy with a form of YNiGa.", "No lower state came from starting with parallel or opposed spins."]}, "run_times": {"relaxation_and_ground_state": ["The learned potential PET-OMat, first guess at the structure, which DFT may not use (12 atoms): 11 s on 4 vCPUs (AMD EPYC).", "r²SCAN single point, 8 runs (12 atoms): from 12 s (144 k-points, light settings) to 31 s (144 k-points, spin-polarised, light settings) on 4 vCPUs (AMD EPYC), summing to 2.8 min.", "r²SCAN single point, 4 runs: from 9 s (12 atoms, 420 k-points) to 21 s (24 atoms, 80 k-points, spin-polarised, light settings) on 16 vCPUs (AMD EPYC), summing to 56 s.", "r²SCAN relaxation, 2 runs (12 atoms): 12 s (200 k-points, 5 steps) and 23 s (420 k-points, 4 steps) on 16 vCPUs (AMD EPYC).", "r²SCAN single point with band energies (12 atoms, 224 k-points, bands at 198 k-points): 12 s on 16 vCPUs (AMD EPYC).", "Together these used 39 vCPU-minutes."]}}